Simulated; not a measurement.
{"formula": "PdSeO4", "space_group": "C2/c", "property": "surface energy and band edges", "of": {"face": "(1 1 -1)", "termination": "O (out of SeO2), with SeO (out of SeO2) at 1.47 Å and O at 1.58 Å beneath it as cut"}, "method": {"name": "r²SCAN on a slab, with HSE06 for the band edges that are marked so", "program": "dft", "known_error": "In our tests on ten faces, ionisation energies were on average 0.4 eV off in HSE06 and 0.8 in r²SCAN, and up to 1.1 and 1.7 too low (MgO), and seven faces' affinities 0.3 and 0.4 eV off on average, and up to 0.9 and 1.2; the surface energy is untested."}, "notes": ["The cut isn't flat, but goes round some atoms.", "The cut breaks 4.5 Pd–O (2.02 Å) bonds per nm², for the two new faces together.", "The slab is bare and stoichiometric. A learned potential (PET-OMat) chose its cut and starting positions, from which r²SCAN relaxed it, with its middle held. A reconstruction may have been missed.", "The remaining notes are on the crystal's structure and ground state.", "In our tests on compounds of Rh, Ir, Pd, Pt or Au with oxygen or a halogen, the gap in r²SCAN was typically 30 to 50% narrower than HSE06's, which may itself be too wide."], "caution": "Some of these results are doubtful; see the notes after them.", "structure": {"cell": {"a": 7.961, "b": 5.883, "c": 7.925, "beta": 96.81}, "sites": [["Pd", "4c", 0.25, 0.25, 0], ["Se", "4e", 0, 0.0712, 0.25], ["O", "8f", 0.0186, 0.2311, 0.0799], ["O", "8f", 0.1766, 0.0809, 0.7827]], "relaxed_in": "r²SCAN", "starting_structure": "a calculated one from the Materials Project", "slab": {"atoms": 60, "thickness_A": 20.9, "surface_cell": {"a": 4.95, "b": 8.93, "gamma": 85.5}}}, "values": {"surface_energy_J_per_m2": 0.49, "ionisation_energy_eV": 7.17, "electron_affinity_eV": 5.48, "ionisation_energy_hse06_eV": 8.19, "electron_affinity_hse06_eV": 4.89, "gap_at_face_eV": 1.68, "tensile_surface_stress_averaged_over_directions_N_per_m": -0.3, "outer_atoms_move_out_from_slab_middle_A": {"O": -0.88}}, "ground_state": {"method": "r²SCAN", "program": "dft", "energy_above_hull_meV_per_atom": 77, "magnetic_order": "none"}, "notes_on_the_results": {"notes": ["Relaxing moves O atoms by up to 1.3 Å, so the values are of a face that has rearranged, and may no longer end as it was cut.", "Another cut of this face gives 0.49 J/m².", "The remaining notes are on the crystal's structure and ground state.", "Learned potentials relaxed some other structures of this formula and put them higher, and DFT didn't calculate them, so one may still be lower."]}, "run_times": {"this_property": ["The learned potential PET-OMat, first guess at the structure, which DFT may not use (12 atoms): 10 s on 4 vCPUs (AMD EPYC).", "The learned potential PET-OMat, screening and relaxations of candidate slabs, 3 runs (at most 128 atoms): from 1.8 min (1 face) to 12 min (14 faces) on 16 vCPUs, summing to 17 min.", "r²SCAN relaxation in a fixed cell, 9 runs (cell with vacuum): from 33 s (36 atoms, 8 k-points, 6 steps) to 6.6 min (144 atoms, 15 k-points, 7 steps) on 16 vCPUs (AMD EPYC), summing to 19 min.", "r²SCAN single point, 13 runs: from 10 s (24 atoms, 54 k-points) to 6.6 min (144 atoms, 28 k-points, cell with vacuum) on 16 vCPUs (AMD EPYC), summing to 16 min.", "r²SCAN single point, 2 runs: 19 s (12 atoms, 90 k-points) and 30 s (36 atoms, 6 k-points, cell with vacuum) on 4 vCPUs (AMD EPYC).", "r²SCAN single point with band energies, 4 runs (cell with vacuum): from 54 s (60 atoms, 15 k-points, bands at 29 k-points) to 8.3 min (144 atoms, 28 k-points, bands at 17 k-points) on 16 vCPUs (AMD EPYC), summing to 13 min.", "r²SCAN single point with band energies (12 atoms, 48 k-points, bands at 1 k-point): 8 s on 4 vCPUs (AMD EPYC).", "HSE06 single point with band energies (12 atoms, 48 k-points, bands at 6 k-points): 28 s on 16 vCPUs (AMD EPYC).", "HSE06 single point, 2 runs (cell with vacuum): 29 min (72 atoms, 4 k-points) and 1.8 h (96 atoms, 6 k-points) on 32 vCPUs (AMD EPYC).", "HSE06 single point, 2 runs (36 atoms, 6 k-points, cell with vacuum): 9.0 to 18 min each on 16 vCPUs (AMD EPYC).", "Together these used 98 vCPU-hours.", "These runs were for 4 cuts of its faces together."]}}